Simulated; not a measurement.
{"formula": "Sr7In3O2", "space_group": "Cmmm", "property": "surface energy and work function", "of": {"face": "(0 1 0)", "terminations": ["Sr, with In at 0.17 Å beneath it as cut", "Sr2O, with SrIn at 2.59 Å beneath it as cut"]}, "method": {"name": "r²SCAN on a slab", "program": "dft", "known_error": "In our r²SCAN tests on four faces of Fe and Ni, work functions were 0.25 to 1.0 eV too low, and Fe's mean surface energy matched measurement; other magnets' are untested."}, "notes": ["The slab was started in the crystal's magnetic order, and no other was tried at the face.", "The surface stress is rough: in our test on one face of a metal, it went from 0.8 to 1.9 N/m with the mesh and the thickness.", "The cut breaks 14.9 Sr–In (3.72 to 3.81 Å) and 3.7 Sr–O (2.51 Å) bonds per nm², for the two new faces together.", "The slab's two sides differ, so its energy and stress are their means, and any pair of numbers is in the order of the terminations.", "The slab is bare and stoichiometric. A learned potential (PET-OMat) chose its cut and starting positions, from which r²SCAN relaxed it, with its middle held. A reconstruction may have been missed, and no other thickness was tried."], "caution": "The crystal's structure or ground state is in some doubt; see the notes after the results.", "values": {"mean_surface_energy_J_per_m2": 0.55, "work_function_eV": [2.48, 2.58], "mean_tensile_surface_stress_averaged_over_directions_N_per_m": 1.1, "outer_atoms_move_out_from_slab_middle_A": [{"Sr": 0.3}, {"Sr": {"least": -0.04, "greatest": 0.1}, "O": -0.16}]}, "structure": {"cell": {"a": 5.106, "b": 25.475, "c": 5.268}, "sites": [["Sr", "2a", 0, 0, 0], ["Sr", "4i", 0, 0.2015, 0], ["Sr", "4i", 0, 0.3997, 0], ["Sr", "4j", 0, 0.102, 0.5], ["In", "2c", 0.5, 0, 0.5], ["In", "4j", 0, 0.2919, 0.5], ["O", "4i", 0, 0.103, 0]], "relaxed_in": "r²SCAN", "starting_structure": "a calculated one from the Alexandria database", "slab": {"atoms": 12, "thickness_A": 12.7, "surface_cell": {"a": 5.11, "b": 5.27, "gamma": 90.0}}}, "ground_state": {"method": "r²SCAN", "program": "dft", "energy_above_hull_meV_per_atom": 4, "magnetic_order": "ferromagnetic", "kind_of_order_is_decided_in_this_method": false}, "notes_on_the_results": {"notes": ["The remaining notes are on the crystal's structure and ground state.", "The magnetic order is undecided, since no order with opposed spins was tried. DFT often gives a metal weak moments that the real one lacks, so this one's may not be real."]}, "run_times": {"this_property": ["The learned potential PET-OMat, first guess at the structure, which DFT may not use (12 atoms): 11 s on 4 vCPUs (Intel Xeon).", "The learned potential PET-OMat, screening and relaxations of candidate slabs, 3 runs (at most 96 atoms): from 25 s (1 face) to 5.4 min (15 faces) on 16 vCPUs, summing to 9.5 min.", "r²SCAN relaxation in a fixed cell (12 atoms, 56 k-points, spin-polarised, cell with vacuum, 5 steps): 2.5 min on 4 vCPUs (Intel Xeon 6975P-C).", "r²SCAN relaxation in a fixed cell, 2 runs (spin-polarised, cell with vacuum, 5 steps): 2.3 min (24 atoms, 24 k-points) and 5.0 min (36 atoms, 21 k-points) on 16 vCPUs (AMD EPYC).", "r²SCAN relaxation in a fixed cell (72 atoms, 12 k-points, spin-polarised, cell with vacuum, 6 steps): 22 s on one H100 GPU.", "r²SCAN single point (12 atoms, 121 k-points, spin-polarised, cell with vacuum): 2.3 min on 4 vCPUs (Intel Xeon 6975P-C).", "r²SCAN single point, 8 runs (spin-polarised): from 70 s (12 atoms, 715 k-points) to 5.6 min (36 atoms, 55 k-points, cell with vacuum) on 16 vCPUs (AMD EPYC), summing to 17 min.", "r²SCAN single point (72 atoms, 30 k-points, spin-polarised, cell with vacuum): 23 s on one H100 GPU.", "r²SCAN single point (12 atoms, 726 k-points, spin-polarised): 3.1 min on 16 vCPUs (AMD EPYC).", "r²SCAN single point (12 atoms, 726 k-points, spin-polarised): 5 s on one H100 GPU.", "Together these used 10 vCPU-hours and 50 s of an H100.", "These runs were for 4 cuts of its faces together."]}}